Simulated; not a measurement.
{"reaction": "SnCl3(NEtMe) → SnCl2(NEtMe) + Cl", "what": "Loss of Cl from trichloro(ethylmethylamido)tin as a radical, in the gas", "ligands": {"NEtMe": "ethylmethylamido"}, "about": "Each species is calculated as one uncharged molecule in vacuum, in its lowest form found, whatever its form in a real solid, liquid or vapour. Molecules are chosen to fill series, and some have never been made.", "series": ["Loss of Cl from MCl3(NEtMe) as a radical, in the gas", "Loss of X from Sn(NEtMe)X3 as a radical, in the gas", "Loss of Cl from SnCl3Z as a radical, in the gas"], "method": {"program": "The DFT code, in Gaussian basis sets, with all electrons and scalar relativity (X2C).", "structures": "Shapes, conformers and spins were searched with the learned potential OrbMol-v2. The lowest few of each spin were then relaxed in PBE0-D3(BJ), which also gave the harmonic vibrations. That used x2c-TZVPPall on C and H, and the energies' basis on other atoms.", "energies": "Single points on those structures, each with a search for lower electronic states, in x2c-TZVPPall (quadruple zeta from K on) with added diffuse functions, and with no counterpoise correction. Open shells are unrestricted, and so is a singlet where that lowers it. Each species has the spin that is lowest in ωB97M-V, which is the main method. ωB97M(2) is a double hybrid.", "CCSD(T)": "On restricted Hartree–Fock orbitals, in x2c-TZVPPall, plus MP2's change on going to x2c-QZVPPall with added diffuse functions. Hf to Hg instead have cc-pwCVTZ-PP and cc-pwCVQZ-PP, with core potentials. The valence is correlated, with any shells just under it, and the rest is frozen. It isn't extrapolated to a complete basis.", "thermal_terms": "An ideal gas at 1 bar, of rigid rotors with PBE0-D3(BJ)'s unscaled harmonic vibrations. The entropy of modes under about 100 cm⁻¹ is damped by Grimme's formula. Only one conformer counts, so entropies and free energies of floppy molecules are rough. All the methods share these terms, and the spin–orbit shift.", "charges_and_bond_orders": "Intrinsic charges and spin populations come from the DFT code's own form of intrinsic atomic orbitals, and bond orders are Wiberg–Mayer indices in similar orbitals.", "spin_orbit_coupling": "Its shift is that of self-consistent two-component PBE0, in a triple-zeta basis with spin–orbit core potentials on heavy atoms. A light degenerate radical has its first-order lowering instead, and a free F, Cl or Br atom has its hydride's shift plus that lowering (an atom's from the DFT code's built-in PBE atom)."}, "check_against_measurements": "On 36 measured main-group bond enthalpies (nearly all to H, halogens or alkyls, and none of them to Ga or In), ωB97M-V is off by a mean of 10 kJ/mol (3.1%), and passes the marks that were set beforehand. Its changes between like molecules are 18% off, and 40 of the 40 clear ones have the right sign. The other methods' mean errors are PBE0-D3(BJ) 4.7% on 39, r²SCAN-D4 5.4% on 39, ωB97M(2) 3.3%, CCSD(T) 3.3% on 38. Cases that the two ωB97M functionals were probably fitted to don't count for those.", "check_of_the_search": "Of 139 random reactions that were searched again, with 2.5 times the effort and other random starts, 0 of 263 species and 2 of 32 saddles came out over 4 kJ/mol lower. The largest fall in a barrier was 41 kJ/mol (13%). The reaction enthalpies moved by a mean of 0.1 kJ/mol (0.04%). That leaves out 1 whose repeat hadn't ended.", "products_less_reactants": {"enthalpy_at_298_K_kJ_per_mol": {"ωB97M-V": 327.7, "PBE0-D3(BJ)": 317.6, "r²SCAN-D4": 309.9, "ωB97M(2)": 332.8, "CCSD(T)": 321.9}, "agreement": "The 5 values agree on its sign. They span 23 kJ/mol, or 7% of ωB97M-V's.", "its_parts_kJ_per_mol": {"ωB97M-V electronic energy": 335.8, "spin–orbit shift": -3.6, "PBE0-D3(BJ) zero-point energy": -8.1, "heating to 298 K": 3.6}, "PBE0-D3(BJ)_entropy_at_298_K_J_per_mol_K": 152, "ωB97M-V_Gibbs_energy_at_1_bar_kJ_per_mol": {"298 K": 282, "500 K": 251, "700 K": 220}, "D3(BJ)_dispersion's_part_of_PBE0's_value_kJ_per_mol": 6.6}, "the_broken_bond_in_PBE0-D3(BJ)": {"ligand": "Cl", "distances_Å": {"Sn–Cl": 2.322}, "bond_order": 0.79, "relaxed_force_constant_N_per_m": 218, "ligand's_intrinsic_charge_e": -0.37, "ligand's_Bader_charge_e": -0.56, "electronic_energy_to_part_the_unrelaxed_fragments_kJ_per_mol": 356, "their_relaxation_afterwards_kJ_per_mol": {"the rest": -32, "the ligand": 0}}, "ceilings_on_the_rate": {"method": "A rough ceiling, as no path was searched: the equilibrium constant, times the rate at which the two products would rejoin if every collision of hard spheres 5 Å across did so, and at most kT/h. A barrier to rejoining, a change of spin or the need to line up makes the real rate lower, perhaps by powers of ten. It's the forward rate alone, in the high-pressure limit, so a small molecule at a reactor's pressure can be far slower, and a surface far faster. The rates aren't checked against measurements, and an error of 10 kJ/mol changes one 8-fold at 300 °C. The methods share their entropies, whose error can be tenfold too, and isn't in the spread.", "200 °C": {"log10_of_the_rate_per_s": {"ωB97M-V": -18.4, "PBE0-D3(BJ)": -17.3, "r²SCAN-D4": -16.4, "ωB97M(2)": -18.9, "CCSD(T)": -17.7}, "spread_across_methods_in_powers_of_ten": 2.5, "in_ωB97M-V": {"set_by": "the products' parting", "ΔH_kJ_per_mol": 328, "log10_of_the_prefactor_of_exp(−ΔH/RT)_per_s": 17.9}}, "300 °C": {"log10_of_the_rate_per_s": {"ωB97M-V": -12.1, "PBE0-D3(BJ)": -11.2, "r²SCAN-D4": -10.5, "ωB97M(2)": -12.5, "CCSD(T)": -11.5}, "spread_across_methods_in_powers_of_ten": 2.1, "in_ωB97M-V": {"set_by": "the products' parting", "ΔH_kJ_per_mol": 329, "log10_of_the_prefactor_of_exp(−ΔH/RT)_per_s": 17.9}}, "400 °C": {"log10_of_the_rate_per_s": {"ωB97M-V": -7.7, "PBE0-D3(BJ)": -6.9, "r²SCAN-D4": -6.3, "ωB97M(2)": -8.1, "CCSD(T)": -7.2}, "spread_across_methods_in_powers_of_ten": 1.8, "in_ωB97M-V": {"set_by": "the products' parting", "ΔH_kJ_per_mol": 329, "log10_of_the_prefactor_of_exp(−ΔH/RT)_per_s": 17.8}}}, "species": [{"species": "SnCl3(NEtMe)", "name": "trichloro(ethylmethylamido)tin", "formula": "C3H8Cl3NSn", "spin": "singlet", "starts_relaxed": {"by the learned potential": 24, "by DFT, until clearly higher": 3}, "in_PBE0-D3(BJ)": {"bonds_to_the_centre": [{"ligand": "Cl", "count": 2, "distances_Å": {"Sn–Cl": 2.302}, "bond_order": 0.84, "relaxed_force_constant_N_per_m": 237, "ligand's_intrinsic_charge_e": -0.35}, {"ligand": "Cl", "count": 1, "distances_Å": {"Sn–Cl": 2.322}, "bond_order": 0.79, "relaxed_force_constant_N_per_m": 218, "ligand's_intrinsic_charge_e": -0.37}, {"ligand": "NEtMe", "count": 1, "distances_Å": {"Sn–N": 2.005}, "bond_order": 0.83, "relaxed_force_constant_N_per_m": 258, "ligand's_intrinsic_charge_e": -0.26}], "angles_degrees": {"Cl–Sn–Cl": [106, 107, 108], "Cl–Sn–N": [108, 113, 114]}, "centre's_charge_e": {"intrinsic": 1.33, "Bader": 2.08}, "dipole_moment_D": 3.3, "highest_filled_level_eV": -7.15, "orbital_gap_eV": 4.88, "zero_point_energy_kJ_per_mol": 299.4, "entropy_at_298_K_J_per_mol_K": 470, "strongest_harmonic_infrared_bands_[cm⁻¹,km/mol]": [[385, 132], [1062, 42], [1187, 47], [2975, 60], [2991, 72]], "atoms_Å": "Sn 0.000 0.000 0.000; Cl -1.281 -1.588 1.067; Cl -1.472 1.489 -0.970; Cl 1.169 1.127 1.659; C 2.187 -2.362 0.159; C 2.384 -1.442 -1.024; N 1.160 -0.775 -1.440; C 1.349 0.042 -2.626; H 1.926 -1.810 1.068; H 1.402 -3.093 -0.037; H 3.112 -2.896 0.377; H 3.183 -0.717 -0.806; H 2.727 -2.028 -1.886; H 2.138 0.798 -2.509; H 1.632 -0.610 -3.459; H 0.425 0.548 -2.902"}}, {"species": "SnCl2(NEtMe)", "name": "dichloro(ethylmethylamido)tin", "formula": "C3H8Cl2NSn", "spin": "doublet", "⟨S²⟩_in_ωB97M-V": 0.755, "starts_relaxed": {"by the learned potential": 32, "by DFT, until clearly higher": 4}, "in_PBE0-D3(BJ)": {"bonds_to_the_centre": [{"ligand": "Cl", "count": 2, "distances_Å": {"Sn–Cl": 2.425}, "bond_order": 0.77, "relaxed_force_constant_N_per_m": 144, "ligand's_intrinsic_charge_e": -0.46}, {"ligand": "NEtMe", "count": 1, "distances_Å": {"Sn–N": 2.307}, "bond_order": 0.48, "relaxed_force_constant_N_per_m": 75, "ligand's_intrinsic_charge_e": 0.24}], "angles_degrees": {"Cl–Sn–Cl": [99], "Cl–Sn–N": [83, 90]}, "centre's_charge_e": {"intrinsic": 0.68, "Bader": 1.21}, "centre's_intrinsic_spin_population": -0.02, "dipole_moment_D": 6.08, "highest_filled_level_eV": -6.94, "orbital_gap_eV": 3.11, "zero_point_energy_kJ_per_mol": 291.3, "entropy_at_298_K_J_per_mol_K": 457, "strongest_harmonic_infrared_bands_[cm⁻¹,km/mol]": [[304, 77], [320, 43], [490, 19], [3029, 37], [3066, 17]], "atoms_Å": "Sn 0.000 0.000 0.000; Cl 1.277 0.422 2.018; Cl -1.478 1.907 0.104; C -2.456 0.174 3.175; C -2.657 -0.686 1.924; N -1.391 -1.149 1.438; C -0.924 -2.379 1.992; H -1.825 1.030 2.943; H -3.428 0.530 3.515; H -1.993 -0.398 3.979; H -3.116 -0.070 1.149; H -3.307 -1.539 2.151; H -1.574 -3.202 1.667; H 0.101 -2.583 1.684; H -0.966 -2.348 3.086"}}, {"species": "Cl", "name": "chlorine atom", "formula": "Cl", "smiles": "[Cl]", "spin": "doublet", "⟨S²⟩_in_ωB97M-V": 0.752}], "run_times": ["search over shapes, conformers and spins, with the learned potential OrbMol-v2, 2 runs (15 to 16 atoms): 80 to 102 s each on 4 vCPUs (AMD EPYC).", "PBE0-D3(BJ) relaxations and vibrations, in the DFT code, 2 runs (15 to 16 atoms): 473 to 600 s each on 8 vCPUs (AMD EPYC, Intel Xeon).", "single points in four functionals, with PBE0's charges and bond orders, in the DFT code, 2 runs (15 to 16 atoms): 141 to 155 s each on 8 vCPUs (AMD EPYC, Intel Xeon).", "PBE0-D3(BJ) relaxations and vibrations, in the DFT code (1 atoms): 5 s on 4 vCPUs (Intel Xeon).", "single points in four functionals, with PBE0's charges and bond orders, in the DFT code (1 atoms): 7 s on 4 vCPUs (Intel Xeon).", "PBE0 single points without and with spin–orbit coupling, in the DFT code (16 atoms): 20 s on 8 vCPUs (AMD EPYC).", "CCSD(T) in a triple-zeta basis, and MP2 in a quadruple-zeta one, in the DFT code (16 atoms): 387 s on 16 vCPUs (AMD EPYC).", "PBE0 single points without and with spin–orbit coupling, in the DFT code, 2 runs (2 to 15 atoms): 3 to 287 s each on 4 vCPUs (AMD EPYC).", "CCSD(T) in a triple-zeta basis, and MP2 in a quadruple-zeta one, in the DFT code, in which at least one calculation stopped for want of memory (15 atoms): 114 s on 16 vCPUs (AMD EPYC).", "CCSD(T) in a triple-zeta basis, and MP2 in a quadruple-zeta one, in the DFT code (15 atoms): 832 s on 32 vCPUs (Intel Xeon).", "CCSD(T) in a triple-zeta basis, and MP2 in a quadruple-zeta one, in the DFT code (1 atoms): 4 s on 4 vCPUs (AMD EPYC).", "PBE0-D3(BJ) single points of the two unrelaxed fragments, in the DFT code (15 atoms): 15 s on 4 vCPUs (AMD EPYC)."]}